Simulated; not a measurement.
{"formula": "Nb4Rh5In", "space_group": "P4/mmm", "property": "optical response and colour of a metal", "method": {"name": "r²SCAN", "program": "dft", "known_error": "In our tests on 21 metals, its reflectance near 633 nm missed the measured one by 4 percentage points in the median, but by 19 to 28 in copper, TiN and AuAl₂, and in an earlier test by 38 in VN."}, "notes": ["The spectrum is that of independent particles, without local fields or spin–orbit coupling. The free electrons' damping isn't calculated, but taken as 0.1 eV. The transitions between bands are smeared by 0.1 eV, and their lifetimes, which would smooth peaks and dips, are left out.", "A reflectance is a flat surface's at normal incidence, and the colour is that of its mirror reflection in daylight. They and ε are means over polarisations. The film is free-standing and has that mean ε, and the sunlight is AM1.5G. The sphere is far smaller than the wavelength, and a value for a range is a mean over photon energy.", "The lowest plasmon is taken as the first energy at which ε₁ rises through zero with an ε₂ under 2, or under 5 if that zero is sharp. The strongest peak of energy loss can lie far higher. Over 8 eV ε₁ often grazes zero, so the plasmon can be many eV wide, and another zero could have counted. Its energy hasn't been tested against measurement."], "values": {"unscreened_plasma_energy_of_free_electrons_eV": 6.01, "least_unscreened_plasma_energy_over_polarisations_eV": 5.34, "polarisation_of_plasmon_and_onset": "across c", "lowest_plasmon_eV": 12.08, "interband_onset_eV": null, "reflectance_percent": {"450 nm": 58, "550 nm": 62, "633 nm": 62, "650 nm": 61}, "permittivity_at_633_nm": {"ε1": -0.19, "ε2": 34}, "interband_ε2": {"0.5 eV": 67, "0.75 eV": 33, "1 eV": 29, "1.25 eV": 25, "1.5 eV": 24, "2 eV": 33, "3 eV": 18, "5 eV": 14}, "plasmonic_quality_−ε1/ε2_at_633_nm": 0.01, "colour_CIELAB": {"L*": 83, "a*": -1, "b*": 4, "C*": 4}, "sunlight_absorbed_by_an_opaque_piece_percent": 36, "daylight_through_a_10_nm_film_percent": 15, "width_of_hyperbolic_range_eV": 0.0, "absorption_of_a_small_sphere_in_water_um2_per_um3": {"400 to 700 nm": 11, "700 to 1350 nm": 4.7}, "mean_interband_ε2_from_800_to_2500_nm": 32}, "structure": {"cell": {"a": 2.891, "c": 18.926}, "sites": [["Nb", "2g", 0, 0, 0.1002], ["Nb", "2g", 0, 0, 0.3007], ["Rh", "1c", 0.5, 0.5, 0], ["Rh", "2h", 0.5, 0.5, 0.2006], ["Rh", "2h", 0.5, 0.5, 0.398], ["In", "1b", 0, 0, 0.5]], "relaxed_in": "r²SCAN", "starting_structure": "a calculated one from the Alexandria database"}, "ground_state": {"method": "r²SCAN", "program": "dft", "energy_above_hull_meV_per_atom": 23, "magnetic_order": "none"}, "notes_on_the_results": {"notes": ["The free electrons' plasma energy is 6.01 eV (6.3 across c and 5.3 along c). The plasmon is given for light polarised across c, where the crystal conducts best. That polarisation's ε₁ first rises through zero at 1.40 eV, but with an ε₂ of 26 that is too damped to count as a plasmon. The lowest zero that is sharp, or has little loss, is the plasmon at 12.08 eV.", "Up to 8 eV, the mean ε₂ of the transitions between bands has a local peak of 34 at 1.9 eV. For light polarised across c, the ε₂ of the transitions between bands is already over 1 at 0.3 eV, the lowest energy that is looked at, so no onset is given. A clear window, in which it stays under 1 just above the plasmon, is looked for only where the plasmon lies under 5 eV.", "At 633 nm, by axis, ε is −1.9 + 36i across c and 3.2 + 30i along c. Depending on the polarisation, it reflects 64% across c and 59% along c, a contrast of 5 points.", "The absorption of a small sphere of it in water has no strong, clear peak between 0.5 and 5 eV, but rises to 38 μm² per μm³ by 5 eV. The sphere's plasmon needs ε₁ near −3.5 and a small ε₂.", "From 2.86 eV to 4.02 eV, ε₁ is negative for one polarisation and positive for another, and that is the widest of several such stretches. But to count as hyperbolic it has to be larger in size than ε₂ in both, and no such range is 0.05 eV wide. Within that stretch it comes nearest at 3.44 eV, where ε is −5.2 + 16i across c and 4.8 + 17i along c."]}, "run_times": {"this_property": ["r²SCAN single point with independent-particle optics (10 atoms, 484 k-points, 242-point k-mesh for the optics, 172 bands, k·p interpolation between the k-points): 1.8 min on 4 vCPUs (AMD EPYC)."]}}